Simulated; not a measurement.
{"formula": "HfFeGa5", "space_group": "P4/mmm", "property": "magnetocrystalline anisotropy and orbital moments", "method": {"name": "r²SCAN with spin–orbit coupling, in the projected form, by second variation, summed by tetrahedra", "program": "dft", "known_error": "On 20 ferromagnetic metals in our tests, given their measured structures and orders, it had the measured easy direction for 16 and the anisotropy constant within a factor of two for 10, but another order can reverse its sign. r²SCAN has no unique form for spins that can tilt. On 60 random magnets with small cells, in the DFT code but with smearing, older PAW data and coarser k-meshes, the spin–orbit part in its multicollinear form, which we trust less, differed from the projected form's by a median of 21%, and had the other sign for 6. In the projected form, second variation came within 10% of self-consistent runs for 56 of the 58 of those that had both."}, "notes": ["In the calculated order, spins are opposed in all of the Fe–Fe pairs at 4.10 Å and in none at 5.79 Å. The real crystal's pattern can be another.", "With so heavy an element, second variation can be a third off a self-consistent result.", "The anisotropy is for 0 K, and includes the dipolar energy. We haven't tested the orbital moments against measurements.", "The remaining notes are on the crystal's structure and ground state.", "r²SCAN puts the magnetic metals Cr, Fe and Co too low in energy beside many of their compounds, so one that has been made can seem unstable, most of all where that element is among its competing phases.", "r²SCAN can give a metal moments that are too large, or that the real one lacks, and can choose the wrong order."], "values": {"anisotropy_constant_MJ_per_m3": -0.78, "anisotropy_energy_meV_per_magnetic_atom": -0.55, "easy_plane_at_right_angles_to": "c", "direction_is_clear_of_the_k_point_error": true, "orbital_moments_μB": {"spins along c": {"Fe": 0.061}, "spins along a": {"Fe": 0.081}}}, "structure": {"cell": {"a": 4.097, "c": 6.656}, "sites": [["Hf", "1a", 0, 0, 0], ["Fe", "1b", 0, 0, 0.5], ["Ga", "1c", 0.5, 0.5, 0], ["Ga", "4i", 0, 0.5, 0.3032]], "relaxed_in": "r²SCAN", "starting_structure": "a calculated one from the Alexandria database"}, "ground_state": {"method": "r²SCAN", "program": "dft", "energy_above_hull_meV_per_atom": 13, "magnetic_order": "antiferromagnetic"}, "notes_on_the_results": {"notes": ["Spin–orbit coupling is added to the collinear state by second variation. In r²SCAN the spin moments within atomic spheres are Fe ±1.78 μB.", "The spins lie in the plane at right angles to c. Along c they cost 0.55 meV per magnetic atom more, so K = −0.78 MJ/m³, to within about 0.04 from the k-points and how they are summed.", "In meV per magnetic atom, the energy along a less that along c is made of −0.49 from spin–orbit coupling in second variation with smearing, −0.06 from removing the smearing and +0.01 from the dipolar fields between the atoms (without a sample's shape). Half the change in each element's spin–orbit energy is Hf −0.09, Fe −0.20, Ga −0.16. That splits what two elements cause together equally between them, and would add up to the first part if second order were exact.", "Orbital moments are means over a site's atoms, projected on orthogonalised (Löwdin) atomic orbitals, in second variation, and positive where parallel to the atom's spin.", "The dipolar part is summed over the spin density of the run without spin–orbit coupling. It leaves out each atom's field on itself, taking an atom to be all the points that lie nearest to it.", "In its projected form, r²SCAN sees the spin density only along the direction that is being tested, so a tilt of the spins away from that direction has no exchange field.", "The finest k-mesh has 1,944 points. The directions' energies are summed on it by tetrahedra, which have no smearing but converge more slowly with the k-mesh. The density, the spin and orbital moments and the elements' shares have a Gaussian smearing of 0.1 eV. The PAW data and the cutoff, of 561 eV, are the defaults of the DFT code."]}, "run_times": {"this_property": ["r²SCAN single point (14 atoms, 243 k-points, spin-polarised): 2.0 min on 4 vCPUs (Intel Xeon).", "NumPy and SciPy, dipolar sum over the spin density: 26 s on 4 vCPUs (Intel Xeon).", "r²SCAN single point with force-theorem magnetic anisotropy, continued from the converged state (14 atoms, 243 k-points, 1,944-point k-mesh for the non-self-consistent bands, spin-polarised): 12 min on 4 vCPUs (Intel Xeon).", "Together these used 56 vCPU-minutes."]}}